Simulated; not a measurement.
{"material": "GaN/In₀.₃₇₅Al₀.₅Ga₀.₁₂₅N on ZnO(0001)", "family": "junctions of wurtzite nitrides and oxides", "design": {"substrate": "ZnO", "face": "0001", "first": "GaN", "second": "In0.375Al0.5Ga0.125N"}, "junction": "GaN/In₀.₃₇₅Al₀.₅Ga₀.₁₂₅N on ZnO(0001)", "substrate": "ZnO", "face": "0001", "method": "VASP 6.6.1, with our DFT code for larger cells. Each layer is strained to the substrate's lattice and relaxed in r²SCAN+rVV10. Its band edges are HSE06's, plus the shift that spin–orbit coupling gives the valence edge in r²SCAN. A superlattice of the two, relaxed in r²SCAN, lines them up. An alloy's conduction edge is the centre of its lowest unfolded valley. For the second layer, our DFT code then relaxed the small cell and several random ones of 256 atoms in r²SCAN+rVV10, under the same strain, and calculated their levels in HSE06. The random cells' mean edges take the place of the small cell's. They are lined up with that cell by the mean potential at their atoms. The two programs' energies are matched at the small cell's highest filled and lowest empty levels, and our DFT code's unfolded weights are scaled to match VASP's in the small cell. The superlattice, the spin–orbit shift and the structures that are shown are the small cell's.", "check_against_measurements": {"summary": "Against ten measured wurtzite junctions, all with GaN or ZnO as one side, changes in the barrier for holes were worse than predicting none. That comes from ScAlN on GaN, which missed a second-hand value (Jin et al., 2020, as quoted by Lonergan et al., 2026) by 0.79 eV. Our DFT code gives the same barrier within 0.01, and the cause is unchecked. Scandium was left out of these rules after that was seen. The other nine missed by 0.07 on average, where their measured barriers average only 0.11 and none is over 0.25, so they miss the bar too. Of four barriers for electrons, two came out at about half the measured value, and one at over twice it. Larger barriers are unchecked, and the gaps weren't scored.", "properties": {"barrier for electrons": {"bar": "missed, with only four measured junctions against the six needed, which were 0.18 eV off on barriers that average 0.33", "least_change_taken_as_resolved": "0.35 eV"}, "barrier for holes": {"bar": "missed, with an error in a change of 0.25 eV, or 0.09 without one junction with scandium, where predicting no change has 0.17 and the bar is half of that", "least_change_taken_as_resolved": "0.35 eV"}}, "failed": {"barrier for holes, counting one junction with scandium, which was then left out of the family": "an error in a change of 0.25 eV, against a bar of 0.09 and 0.17 for predicting no change"}}, "limits": "The atoms are at rest and the interfaces abrupt. Each layer is taken as coherent and uniform, whether or not it could be grown so. This method's gaps are mostly too small, by up to about 0.3 eV in cubic III–V compounds, 0.5 in cubic II–VI ones and 0.9 in ZnO, so it can close a narrow gap that is really open. On this polar face the layers' polarisation gives them fields. The barriers are the steps at the interfaces, without those. In the second layer, the small cell lines indium up in a chain, which tends to lift and split its top valence levels. That is why the edges are from larger cells. The splitting and the structures that are shown, the superlattice's too, have the chain, and aren't the random alloy's. The random cells' standard errors are only from the scatter between them, and their edges aren't known to have converged with their size. In the second layer, the highest level of some random cells is a tail state with little of Γ's weight, and their band itself lies lower. The line-up is the mean over two cuts of the alloy's cell, of which the first is shown. The check against measurements was made without the larger cells, so it doesn't test that step.", "definition": "A barrier is the step in energy that a carrier meets in passing from the first layer into the second, as the mean of the superlattice's two interfaces. For electrons it is the second layer's conduction edge less the first's, and for holes the first layer's valence edge less the second's.", "barriers_eV": {"HSE06": {"electrons": -0.436, "holes": 0.106}, "HSE06 with spin–orbit coupling": {"electrons": -0.436, "holes": 0.105}}, "alignment_as_calculated": "of type II, with electrons in the second layer and holes in the first, whose edges lie 2.60 eV apart, though its smaller barrier is near enough to zero for the method's error to change the type", "fields_along_0001_in_the_superlattices_layers_MV_per_cm": [1.3, -1.8], "first_layer": {"material": "GaN", "cell": "four atoms", "unstrained_a_by_Vegards_law_A": 3.182, "mean_strain_in_plane_percent": 1.45, "strain_along_growth_axis_percent": -0.68, "mean_tensile_stress_in_plane_GPa": 6.2, "mean_bond_lengths_A": {"Ga–N": 1.961}, "band_gap_eV": {"HSE06": 3.035, "HSE06 with spin–orbit coupling": 3.036}, "HSE06_valleys_above_conduction_edge_eV": {"Γ": [0.0], "U": [2.31, 2.31, 2.31], "M": [3.06, 3.06, 3.06], "K": [3.4]}, "r2SCAN_splitting_of_top_two_valence_bands_eV": 0.08, "structure_before_relaxing": {"cell_A": [[3.228, 0.0, 0.0], [-1.614, 2.796, 0.0], [0.0, 0.0, 5.137]], "symbols": ["Ga", "N", "Ga", "N"], "positions_A": [[0.0, 1.864, 1.284], [0.0, 1.864, 3.21], [1.614, 0.932, 3.852], [1.614, 0.932, 0.642]]}, "structure_after_relaxing": {"cell_A": [[3.228, 0.0, 0.0], [-1.614, 2.796, 0.0], [0.0, 0.0, 5.146]], "symbols": ["Ga", "N", "Ga", "N"], "positions_A": [[0.0, 1.864, 1.273], [0.0, 1.864, 3.229], [1.614, 0.932, 3.846], [1.614, 0.932, 0.657]]}}, "second_layer": {"material": "In0.375Al0.5Ga0.125N", "cell": "one special quasirandom structure of 32 atoms, and 12 random cells of 256 for its edges", "unstrained_a_by_Vegards_law_A": 3.277, "mean_strain_in_plane_percent": -1.5, "strain_along_growth_axis_percent": 1.43, "mean_tensile_stress_in_plane_GPa": -5.1, "mean_bond_lengths_A": {"Al–N": 1.914, "Ga–N": 1.957, "In–N": 2.107}, "band_gap_eV": {"HSE06": 2.705, "HSE06 with spin–orbit coupling": 2.704}, "standard_errors_of_the_random_cells_mean_eV": {"valence_edge": 0.021, "conduction_edge": 0.011, "gap": 0.033}, "small_cells_HSE06_valleys_above_its_own_conduction_edge_eV": {"Γ": [0.0], "U": [2.21, 2.3, 2.21], "K": [2.93], "M": [3.14, 3.31, 3.14]}, "small_cells_r2SCAN_splitting_of_top_two_valence_bands_by_strain_and_its_low_symmetry_eV": 0.184, "small_cells_own_highest_level_above_the_valence_edge_eV": 0.23, "structure_before_relaxing": {"cell_A": [[6.456, 0.0, 0.0], [-3.228, 5.591, 0.0], [0.0, 0.0, 10.646]], "symbols": ["In", "N", "Al", "N", "Al", "N", "In", "N", "Al", "N", "In", "N", "Al", "N", "Ga", "N", "In", "N", "Al", "N", "Al", "N", "In", "N", "Al", "N", "In", "N", "Al", "N", "Ga", "N"], "positions_A": [[0.0, 1.864, 1.331], [0.0, 1.864, 3.327], [1.614, 0.932, 3.992], [1.614, 0.932, 0.665], [0.0, 1.864, 6.654], [0.0, 1.864, 8.65], [1.614, 0.932, 9.315], [1.614, 0.932, 5.988], [-1.614, 4.659, 1.331], [-1.614, 4.659, 3.327], [0.0, 3.727, 3.992], [0.0, 3.727, 0.665], [-1.614, 4.659, 6.654], [-1.614, 4.659, 8.65], [0.0, 3.727, 9.315], [0.0, 3.727, 5.988], [3.228, 1.864, 1.331], [3.228, 1.864, 3.327], [4.842, 0.932, 3.992], [4.842, 0.932, 0.665], [3.228, 1.864, 6.654], [3.228, 1.864, 8.65], [4.842, 0.932, 9.315], [4.842, 0.932, 5.988], [1.614, 4.659, 1.331], [1.614, 4.659, 3.327], [3.228, 3.727, 3.992], [3.228, 3.727, 0.665], [1.614, 4.659, 6.654], [1.614, 4.659, 8.65], [3.228, 3.727, 9.315], [3.228, 3.727, 5.988]]}, "structure_after_relaxing": {"cell_A": [[6.456, 0.0, 0.0], [-3.228, 5.591, 0.0], [0.0, 0.0, 10.701]], "symbols": ["In", "N", "Al", "N", "Al", "N", "In", "N", "Al", "N", "In", "N", "Al", "N", "Ga", "N", "In", "N", "Al", "N", "Al", "N", "In", "N", "Al", "N", "In", "N", "Al", "N", "Ga", "N"], "positions_A": [[-0.0, 1.873, 1.444], [-0.0, 1.716, 3.592], [1.614, 0.888, 4.11], [1.614, 0.812, 0.677], [0.0, 1.855, 6.627], [0.0, 1.984, 8.497], [1.614, 0.935, 9.292], [1.614, 0.881, 6.051], [-1.614, 4.676, 1.28], [-1.614, 4.826, 3.183], [0.0, 3.785, 4.057], [0.0, 3.861, 0.629], [-1.614, 4.631, 6.729], [-1.614, 4.542, 8.604], [-0.0, 3.726, 9.305], [-0.0, 3.738, 6.184], [3.228, 1.873, 1.444], [3.228, 1.716, 3.592], [4.842, 0.888, 4.11], [4.842, 0.812, 0.677], [3.228, 1.855, 6.627], [3.228, 1.984, 8.497], [4.842, 0.935, 9.292], [4.842, 0.881, 6.051], [1.614, 4.676, 1.28], [1.614, 4.826, 3.183], [3.228, 3.785, 4.057], [3.228, 3.861, 0.629], [1.614, 4.631, 6.729], [1.614, 4.542, 8.604], [3.228, 3.726, 9.305], [3.228, 3.738, 6.184]]}}, "superlattice_before_relaxing": {"cell_A": [[6.456, 0.0, 0.0], [-3.228, 5.591, 0.0], [0.0, 0.0, 31.489]], "symbols": ["Ga", "N", "Ga", "N", "Ga", "N", "Ga", "N", "Ga", "N", "Ga", "N", "Ga", "N", "Ga", "N", "Ga", "N", "Ga", "N", "Ga", "N", "Ga", "N", "Ga", "N", "Ga", "N", "Ga", "N", "Ga", "N", "Ga", "N", "Ga", "N", "Ga", "N", "Ga", "N", "Ga", "N", "Ga", "N", "Ga", "N", "Ga", "N", "In", "N", "Al", "N", "Al", "N", "In", "N", "Al", "N", "In", "N", "Al", "N", "Ga", "N", "In", "N", "Al", "N", "Al", "N", "In", "N", "Al", "N", "In", "N", "Al", "N", "Ga", "N", "In", "N", "Al", "N", "Al", "N", "In", "N", "In", "N", "Al", "N", "Al", "N", "In", "N"], "positions_A": [[-0.0, 1.864, 1.273], [0.0, 1.864, 3.229], [1.614, 0.932, 3.846], [1.614, 0.932, 0.657], [-0.0, 1.864, 6.419], [0.0, 1.864, 8.375], [1.614, 0.932, 8.992], [1.614, 0.932, 5.802], [-0.0, 1.864, 11.564], [0.0, 1.864, 13.521], [1.614, 0.932, 14.137], [1.614, 0.932, 10.948], [-1.614, 4.659, 1.273], [-1.614, 4.659, 3.229], [-0.0, 3.727, 3.846], [-0.0, 3.727, 0.657], [-1.614, 4.659, 6.419], [-1.614, 4.659, 8.375], [-0.0, 3.727, 8.992], [-0.0, 3.727, 5.802], [-1.614, 4.659, 11.564], [-1.614, 4.659, 13.521], [-0.0, 3.727, 14.137], [-0.0, 3.727, 10.948], [3.228, 1.864, 1.273], [3.228, 1.864, 3.229], [4.842, 0.932, 3.846], [4.842, 0.932, 0.657], [3.228, 1.864, 6.419], [3.228, 1.864, 8.375], [4.842, 0.932, 8.992], [4.842, 0.932, 5.802], [3.228, 1.864, 11.564], [3.228, 1.864, 13.521], [4.842, 0.932, 14.137], [4.842, 0.932, 10.948], [1.614, 4.659, 1.273], [1.614, 4.659, 3.229], [3.228, 3.727, 3.846], [3.228, 3.727, 0.657], [1.614, 4.659, 6.419], [1.614, 4.659, 8.375], [3.228, 3.727, 8.992], [3.228, 3.727, 5.802], [1.614, 4.659, 11.564], [1.614, 4.659, 13.521], [3.228, 3.727, 14.137], [3.228, 3.727, 10.948], [-0.0, 1.873, 16.881], [-0.0, 1.716, 19.029], [1.614, 0.888, 19.547], [1.614, 0.812, 16.114], [-0.0, 1.855, 22.064], [0.0, 1.984, 23.934], [1.614, 0.935, 24.728], [1.614, 0.881, 21.488], [-1.614, 4.676, 16.716], [-1.614, 4.826, 18.62], [0.0, 3.785, 19.494], [-0.0, 3.861, 16.066], [-1.614, 4.631, 22.166], [-1.614, 4.542, 24.041], [-0.0, 3.726, 24.742], [-0.0, 3.738, 21.62], [3.228, 1.873, 16.881], [3.228, 1.716, 19.029], [4.842, 0.888, 19.547], [4.842, 0.812, 16.114], [3.228, 1.855, 22.064], [3.228, 1.984, 23.934], [4.842, 0.935, 24.728], [4.842, 0.881, 21.488], [1.614, 4.676, 16.716], [1.614, 4.826, 18.62], [3.228, 3.785, 19.494], [3.228, 3.861, 16.066], [1.614, 4.631, 22.166], [1.614, 4.542, 24.041], [3.228, 3.726, 24.742], [3.228, 3.738, 21.62], [-0.0, 1.873, 27.583], [-0.0, 1.716, 29.731], [1.614, 0.888, 30.249], [1.614, 0.812, 26.815], [-1.614, 4.676, 27.418], [-1.614, 4.826, 29.321], [0.0, 3.785, 30.195], [-0.0, 3.861, 26.767], [3.228, 1.873, 27.583], [3.228, 1.716, 29.731], [4.842, 0.888, 30.249], [4.842, 0.812, 26.815], [1.614, 4.676, 27.418], [1.614, 4.826, 29.321], [3.228, 3.785, 30.195], [3.228, 3.861, 26.767]]}, "superlattice_after_relaxing": {"cell_A": [[6.456, 0.0, 0.0], [-3.228, 5.591, 0.0], [0.0, 0.0, 31.489]], "symbols": ["Ga", "N", "Ga", "N", "Ga", "N", "Ga", "N", "Ga", "N", "Ga", "N", "Ga", "N", "Ga", "N", "Ga", "N", "Ga", "N", "Ga", "N", "Ga", "N", "Ga", "N", "Ga", "N", "Ga", "N", "Ga", "N", "Ga", "N", "Ga", "N", "Ga", "N", "Ga", "N", "Ga", "N", "Ga", "N", "Ga", "N", "Ga", "N", "In", "N", "Al", "N", "Al", "N", "In", "N", "Al", "N", "In", "N", "Al", "N", "Ga", "N", "In", "N", "Al", "N", "Al", "N", "In", "N", "Al", "N", "In", "N", "Al", "N", "Ga", "N", "In", "N", "Al", "N", "Al", "N", "In", "N", "In", "N", "Al", "N", "Al", "N", "In", "N"], "positions_A": [[-0.0, 1.786, 1.276], [-0.0, 1.812, 3.243], [1.614, 0.9, 3.892], [1.614, 0.854, 0.597], [-0.0, 1.838, 6.461], [0.0, 1.852, 8.41], [1.614, 0.922, 9.028], [1.614, 0.91, 5.84], [0.0, 1.878, 11.595], [0.0, 1.898, 13.55], [1.614, 0.94, 14.127], [1.614, 0.936, 10.982], [-1.614, 4.627, 1.363], [-1.614, 4.629, 3.299], [-0.0, 3.68, 3.881], [-0.0, 3.688, 0.795], [-1.614, 4.633, 6.449], [-1.614, 4.65, 8.401], [0.0, 3.719, 9.017], [-0.0, 3.695, 5.835], [-1.614, 4.657, 11.587], [-1.614, 4.663, 13.531], [0.0, 3.763, 14.19], [0.0, 3.732, 10.964], [3.228, 1.786, 1.276], [3.228, 1.812, 3.243], [4.842, 0.9, 3.892], [4.842, 0.854, 0.597], [3.228, 1.838, 6.461], [3.228, 1.852, 8.41], [4.842, 0.922, 9.028], [4.842, 0.91, 5.84], [3.228, 1.878, 11.595], [3.228, 1.898, 13.55], [4.842, 0.94, 14.127], [4.842, 0.936, 10.982], [1.614, 4.627, 1.363], [1.614, 4.629, 3.299], [3.228, 3.68, 3.881], [3.228, 3.688, 0.795], [1.614, 4.633, 6.449], [1.614, 4.65, 8.401], [3.228, 3.719, 9.017], [3.228, 3.695, 5.835], [1.614, 4.657, 11.587], [1.614, 4.663, 13.531], [3.228, 3.763, 14.19], [3.228, 3.732, 10.964], [0.0, 1.862, 16.844], [0.0, 1.759, 19.001], [1.614, 0.941, 19.535], [1.614, 0.821, 16.033], [-0.0, 1.894, 22.035], [-0.0, 2.009, 23.903], [1.614, 0.955, 24.683], [1.614, 0.923, 21.467], [-1.614, 4.717, 16.742], [-1.614, 4.889, 18.626], [-0.0, 3.826, 19.459], [0.0, 3.885, 16.167], [-1.614, 4.665, 22.127], [-1.614, 4.565, 24.002], [-0.0, 3.751, 24.699], [-0.0, 3.773, 21.589], [3.228, 1.862, 16.844], [3.228, 1.759, 19.001], [4.842, 0.941, 19.535], [4.842, 0.821, 16.033], [3.228, 1.894, 22.035], [3.228, 2.009, 23.903], [4.842, 0.955, 24.683], [4.842, 0.923, 21.467], [1.614, 4.717, 16.742], [1.614, 4.889, 18.626], [3.228, 3.826, 19.459], [3.228, 3.885, 16.167], [1.614, 4.665, 22.127], [1.614, 4.565, 24.002], [3.228, 3.751, 24.699], [3.228, 3.773, 21.589], [0.0, 1.881, 27.516], [-0.0, 1.7, 29.656], [1.614, 0.872, 30.161], [1.614, 0.811, 26.771], [-1.614, 4.676, 27.372], [-1.614, 4.797, 29.279], [-0.0, 3.756, 30.154], [-0.0, 3.869, 26.721], [3.228, 1.881, 27.516], [3.228, 1.7, 29.656], [4.842, 0.872, 30.161], [4.842, 0.811, 26.771], [1.614, 4.676, 27.372], [1.614, 4.797, 29.279], [3.228, 3.756, 30.154], [3.228, 3.869, 26.721]]}, "run_times": ["r²SCAN+rVV10 relaxation of the 32-atom cell in our DFT code (32 atoms): 20 s on 16 vCPUs (Intel Xeon).", "HSE06 levels of the 32-atom cell in our DFT code (32 atoms): 36 s on 16 vCPUs (Intel Xeon).", "r²SCAN+rVV10 relaxation of a random cell of 256 atoms in our DFT code, 12 runs (256 atoms): 132 to 964 s each on 32 vCPUs (AMD EPYC, Intel Xeon).", "HSE06 levels of a random cell of 256 atoms in our DFT code, 6 runs (256 atoms): 111 to 271 s each on 32 vCPUs (AMD EPYC, Intel Xeon).", "HSE06 levels of a random cell of 256 atoms in our DFT code, 6 runs (256 atoms): 16 to 24 s each on one H100."]}